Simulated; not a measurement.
{"formula": "SrCrC", "space_group": "P4/nmm", "property": "orbital make-up of the electronic states", "method": {"name": "r²SCAN+rVV10, with Löwdin's projections of the states", "program": "our DFT code", "known_error": "In our tests on 61 crystals, our DFT code and VASP agreed within 0.05 eV on a centre and 1 point on a share nine times in ten, but another choice of orbitals often changes a share by 10 to 60% of itself, and typically moves a centre by 0.1 eV, or by 0.3 for an early metal's d and 0.7 for a metal's p."}, "notes": ["Our DFT code projects the states on free atoms' orbitals, made orthogonal by Löwdin's method, and our own script averages over energy, so counts and shares are approximate.", "A shell's centre is the mean energy of the middle 80% of its filled states, over all its element's atoms, and its marks are the means around their 10% and 90% points. Its count includes its share of the bonds, so a formally empty shell has one too.", "Energies are from the Fermi level, and states are counted down to −17 eV. A shell may have gaps between its marks, so its centre is a mean and needn't be a level. Weight in a distant band can pull a mark far out, and the centre too.", "Densities of states are of both spins, and are converged to about 5%, except beside narrow peaks and in dips. Those at the Fermi level are averaged over about 0.1 eV, so beside a steep edge they take in its tail.", "The rest of the states lies in shells that aren't named, such as most elements' outer s, or in no orbital, as between the atoms. Most metals' empty p shells aren't projected on, so their neighbours' counts and shares take in part of that weight.", "The empty d shell of Sr is projected on for the shares, and not for the counts.", "The d shell of Sr is wide enough to take in part of the neighbours' states, so its weight at the Fermi level can be too high.", "The remaining notes are on the crystal's structure and ground state.", "r²SCAN puts the magnetic metals Cr, Fe and Co too low in energy beside many of their compounds, so one that has been made can seem unstable, most of all where that element is among its competing phases.", "r²SCAN+rVV10 can give a metal moments that are too large, or that the real one lacks, and can choose the wrong order."], "values": {"filled_shells": {"Cr 3d": {"electrons_per_atom": 5.1, "centre_eV": -2.59, "lower_mark_eV": -6.4, "upper_mark_eV": -0.5}, "C 2p": {"electrons_per_atom": 3.5, "centre_eV": -3.79, "lower_mark_eV": -5.2, "upper_mark_eV": -2.6}}, "states_at_the_fermi_level_per_eV_per_atom": 0.39, "mean_states_per_eV_per_atom_in_ranges_from_the_fermi_level": {"−1.5 to 0 eV": 0.63, "−0.3 to 0 eV": 0.42, "0 to 0.3 eV": 0.6, "0 to 1.5 eV": 0.7}, "shares_at_the_fermi_level_percent": {"Cr 3d": 59, "Sr 4d": 27, "C 2p": 8, "the rest": 6}, "states_at_the_fermi_level_per_eV_per_atom_of_its_element": {"Sr 4d": 0.31, "Cr 3d": 0.7, "C 2p": 0.093}}, "structure": {"origin_choice": 2, "cell": {"a": 3.664, "c": 8.831}, "sites": [["Sr", "2c", 0.25, 0.25, 0.2975], ["Cr", "2a", 0.75, 0.25, 0], ["C", "2c", 0.25, 0.25, 0.9047]], "relaxed_in": "r²SCAN+rVV10", "starting_structure": "a calculated one from the Alexandria database"}, "ground_state": {"method": "r²SCAN+rVV10", "program": "our DFT code", "energy_above_hull_meV_per_atom": 135, "magnetic_order": "antiferromagnetic"}, "notes_on_the_results": {"notes": ["Within 1.5 eV of the Fermi level the density of states, per eV and atom and averaged over about 0.1 eV, is highest (0.98) at the upper end of that range. Within 1.5 eV of the Fermi level it is lowest (0.32) at −0.10 eV."]}, "run_times": {"this_property": ["Our DFT code, r²SCAN+rVV10 single point with density of states, 2 runs (12 atoms, 300 k-points, 1,296-point k-mesh for the density of states, spin-polarised): 51 to 65 s each on 16 vCPUs (Intel Xeon).", "Of these, the runs added for the analysis of the shells (methods run: r²SCAN+rVV10) used 14 vCPU-minutes.", "Of these, the runs added for the analysis of the Fermi level (methods run: r²SCAN+rVV10) used 17 vCPU-minutes.", "A calculation may also rest on runs that weren't added for it."]}}